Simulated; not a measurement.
{"formula": "Ca6PdAu5", "space_group": "Cmmm", "property": "Bader charges", "method": {"name": "r²SCAN, with Bader's analysis of the density", "program": "our DFT code", "known_error": "In our tests on over 100 crystals, our DFT code's and VASP's mean charges of an element differed by 0.01 e in the median, and by about 0.3 e at most, in perchlorates, where our DFT code's match a calculation with all the electrons."}, "notes": ["A Bader charge is not an oxidation state: in a salt it's usually smaller, and in an alloy it also counts how the atoms share the space.", "Our own script averages the atoms' charges, and gives any maximum of the density on a bond between two like atoms of a non-metal or metalloid to those atoms.", "Electrons between the atoms, as in an electride, count as an atom's unless the density has a maximum there.", "The values leave out spin–orbit coupling."], "values": {"mean_charges_e": {"Ca": 1.38, "Pd": -1.32, "Au": -1.39}, "mean_basin_volumes_Å3": {"Ca": 13.7, "Pd": 30.6, "Au": 32.9}}, "structure": {"cell": {"a": 5.066, "b": 15.198, "c": 7.198}, "sites": [["Ca", "4k", 0, 0, 0.2485], ["Ca", "8n", 0, 0.3343, 0.2483], ["Pd", "2b", 0.5, 0, 0], ["Au", "2c", 0.5, 0, 0.5], ["Au", "4i", 0, 0.1634, 0], ["Au", "4j", 0, 0.1677, 0.5]], "relaxed_in": "r²SCAN", "starting_structure": "a calculated one from the Alexandria database"}, "ground_state": {"method": "r²SCAN", "program": "our DFT code", "energy_above_hull_meV_per_atom": 38, "magnetic_order": "none"}, "run_times": {"this_property": ["Our DFT code, r²SCAN single point with Bader charges (12 atoms, 320 k-points): 12 s on 16 vCPUs (AMD EPYC)."]}}